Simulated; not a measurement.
{"material": "amorphous SiO₂/largely crystalline HfO₂ with an oxide layer of 75% Al and 25% Ho", "family": "dipole layers between amorphous silica and largely crystalline hafnia", "design": {"dopant": "Al", "codopant": "Ho", "share": 25}, "added_cations_1e14_per_cm2": {"Al": 5.44, "Ho": 1.81}, "method": "Learned potentials made this structure. NEP89 quenched the two films, and PET-MAD relaxed them, and then, with every mass set to 25 u, melted the middle of the stack at 5000 K, held it at 3200 K for 4.5 ps, cooled it to 1400 K in 9 ps and then to 100 K, and relaxed it. r²SCAN in our DFT code at 500 eV (PAW, Γ point, dipole correction) then relaxed it for up to 12 steps, towards 0.12 eV/Å. Atoms tagged 0 stayed where the potentials put them, and those tagged 2 moved as one body. The undoped stacks' and crystalline oxides' values were calculated beforehand in our DFT code, with the same PAW files. A threshold shift is the vacuum step of a blank, which is the same stack with a layer of HfO₂, less this stack's. The learned potential is poor for open 4f shells, so it melted Y in place of Ho, and only the DFT relaxation tells the two apart. There Ho is trivalent, with its 4f electrons held in the core, so their levels are left out of the gap.", "check_against_measurements": "This method missed its check: for six elements, differences between mean shifts were 0.32 V off, where 0.25 was allowed and predicting no change gives 0.44. That supports a large change's direction, and not its size. The other quantities are unchecked. Measured with Al alone, in other stacks: +40 mV for each 10¹⁴/cm² (Suarez-Segovia et al., IEEE Electron Device Letters), and +0.12 V for 0.56 nm of its oxide (Zheng et al., IEEE Transactions on Electron Devices, 2022). No measured shift was compared for Ho.", "limits": "There is no silicon channel, gate metal or fixed charge, and the layer was put at the interface by hand. The potentials have no explicit long-range electrostatics. PET-MAD's energies favour large dipoles more than r²SCAN's do, so it probably exaggerates differences between layers. The slab's free faces can set its gap. The melt's height is fixed by an assumed volume for each oxide, which the added thickness mostly repeats.", "note": "This is one small glass. Its step scatters from glass to glass by 0.6 to 1.2 V, depending on the layer, so only the mean of many is a prediction. A state's shares are as our DFT code divides it among the atoms, and another division would give other shares.", "caution": "Some of these results are doubtful; see the notes after them.", "zero_of_the_shifts": "The blank only adds HfO₂ to HfO₂, which should shift nothing, yet its vacuum step lies 0.26 ± 0.05 V from that of the stack with no layer, for an unknown cause. So the zero of these shifts is unsure by about that much, and those from the blank were mostly more negative than the measured ones.", "threshold_shift_of_all_cells_V": {"mean": 0.084, "standard_error": 0.072, "cells": 127, "mean_from_the_stack_with_no_layer": 0.348}, "r2SCAN": {"vacuum_step_hafnia_less_silica_eV": -1.11, "slab_gap_eV": 4.269, "highest_filled_state_shares": {"O": 0.94, "Si": 0.0, "Hf": 0.03, "Al": 0.02, "Ho": 0.02}, "lowest_empty_state_shares": {"O": 0.45, "Si": 0.0, "Hf": 0.53, "Al": 0.01, "Ho": 0.01}, "threshold_shift_V": -0.483, "largest_force_left_eV_per_angstrom": 0.075, "dopants": {"Al": {"effective_coordination_number": 4.18, "oxygen_bond_angstrom": 1.788, "share_of_its_oxygens_on_Si": 0.12, "share_of_its_oxygens_on_Hf": 0.88}, "Ho": {"effective_coordination_number": 4.74, "oxygen_bond_angstrom": 2.245, "share_of_its_oxygens_on_Si": 0.27, "share_of_its_oxygens_on_Hf": 0.73}}, "Si_O_Si_bridges": 45, "oxygens_on_one_Si": 6, "O_O_bonds": 0}, "structure_from_the_learned_potentials": {"cell_angstrom": [10.5, 10.5, 29.0], "elements": "O O O Si O O Si O O Si Si Si O O Si Si O Si O Si O Si Si Si O O Si O Si O O O Si Si O O Si O O Si O O Si O O O O O O O O O O Si O Si Si O O Si O O O O O O O O Si O O O O O O O Hf Hf Hf Hf Hf Hf O Hf O Hf O O O O Hf O Hf O O O Hf O O Hf O O O O O O Hf Hf O O O O Hf Hf O O O O O O O O O O Hf O O O O O Hf Hf Hf Hf O Hf O Hf O O O O O Hf Al O Ho O O O O Al O O O O Al Al O Al O Al O Ho", "tags": "10010000100000111011110111110010001010000100001011110011000110000111010121122221211111121222112222112211111121212121211121222121221122221212122111111111111111111111", "positions_angstrom": [[1.104, 10.389, 13.01], [1.394, 6.51, 7.642], [8.62, 4.161, 5.385], [0.394, 6.618, 11.304], [8.257, 10.079, 8.924], [5.277, 7.773, 5.857], [3.845, 8.242, 6.424], [9.301, 0.424, 6.823], [5.389, 8.243, 10.369], [4.896, 7.31, 9.135], [1.675, 0.043, 9.01], [8.517, 4.153, 8.513], [9.757, 8.275, 7.556], [2.667, 0.768, 7.973], [8.419, 10.139, 10.543], [7.033, 2.42, 11.247], [6.078, 5.171, 14.3], [6.628, 7.547, 6.71], [4.122, 6.15, 10.111], [2.502, 0.092, 12.133], [4.079, 2.115, 10.132], [6.148, 9.195, 14.215], [4.367, 3.67, 6.428], [6.521, 7.872, 11.474], [7.17, 8.5, 15.318], [9.617, 5.771, 11.922], [8.187, 5.228, 11.344], [0.656, 7.889, 12.322], [2.022, 5.938, 6.26], [6.277, 7.185, 8.277], [7.772, 8.789, 11.108], [3.202, 4.806, 6.293], [3.911, 0.792, 6.963], [8.727, 9.536, 7.474], [6.52, 2.724, 9.729], [3.847, 7.892, 8.028], [10.416, 9.364, 12.589], [3.892, 2.138, 6.005], [4.679, 3.568, 8.017], [0.535, 7.675, 8.363], [0.061, 2.708, 6.554], [6.999, 6.305, 11.539], [7.195, 4.681, 6.055], [7.486, 8.92, 6.643], [1.434, 8.998, 8.606], [0.747, 5.16, 5.543], [9.346, 9.14, 13.774], [3.81, 9.864, 6.182], [0.033, 7.131, 9.814], [7.834, 1.026, 11.164], [6.044, 8.238, 12.933], [3.115, 1.569, 12.472], [7.202, 4.192, 7.593], [10.064, 4.243, 6.204], [9.906, 9.971, 11.164], [3.366, 5.653, 11.535], [5.148, 2.332, 8.945], [7.341, 6.294, 5.994], [0.371, 0.977, 8.809], [4.139, 2.53, 11.7], [2.172, 0.061, 10.537], [2.702, 7.331, 5.67], [9.688, 4.899, 7.656], [8.979, 2.593, 8.629], [5.714, 4.137, 5.577], [1.757, 5.755, 11.244], [3.792, 4.1, 11.84], [8.362, 5.062, 9.776], [9.943, 1.676, 7.678], [3.569, 6.286, 13.055], [5.21, 1.019, 7.959], [3.411, 9.39, 12.627], [9.972, 0.84, 23.615], [2.606, 0.662, 15.699], [7.64, 2.582, 15.337], [1.223, 3.233, 21.599], [2.975, 4.65, 22.08], [1.223, 1.987, 23.187], [8.229, 7.232, 23.19], [9.235, 8.724, 15.726], [6.475, 4.651, 22.08], [8.256, 3.221, 19.491], [4.763, 2.768, 14.716], [1.237, 8.693, 19.453], [5.042, 6.28, 18.979], [3.81, 2.058, 16.387], [2.747, 7.382, 18.926], [8.234, 8.481, 21.608], [7.986, 6.754, 19.024], [1.224, 5.76, 21.8], [9.976, 9.896, 22.093], [1.226, 8.482, 21.607], [1.257, 3.237, 19.345], [1.615, 10.095, 18.023], [9.979, 8.528, 23.57], [2.974, 8.53, 23.563], [8.224, 1.985, 23.185], [2.972, 3.283, 23.555], [1.179, 5.161, 17.572], [9.744, 5.835, 18.0], [9.973, 3.281, 23.56], [4.724, 0.512, 21.796], [10.001, 9.72, 20.014], [6.458, 6.216, 16.813], [6.458, 9.504, 19.847], [5.222, 8.738, 17.695], [4.6, 8.15, 19.508], [4.215, 4.864, 14.819], [4.726, 5.764, 21.792], [10.029, 3.588, 15.987], [6.472, 3.282, 23.551], [2.77, 4.579, 19.759], [2.972, 9.898, 22.089], [8.388, 8.652, 19.402], [2.979, 6.088, 23.608], [9.934, 4.559, 19.86], [8.226, 0.508, 21.801], [9.956, 2.395, 18.54], [0.908, 8.694, 15.594], [2.211, 1.714, 19.893], [2.974, 0.842, 23.611], [3.85, 6.576, 16.046], [1.222, 0.51, 21.802], [4.722, 3.238, 21.597], [6.474, 9.899, 22.089], [7.494, 1.71, 18.29], [6.476, 6.088, 23.608], [9.995, 0.328, 16.161], [8.23, 3.233, 21.599], [8.227, 5.761, 21.796], [9.057, 2.004, 16.716], [6.232, 0.127, 17.888], [4.723, 1.988, 23.181], [4.727, 7.234, 23.187], [9.975, 6.086, 23.613], [9.976, 4.648, 22.085], [4.273, 4.13, 16.937], [1.226, 7.233, 23.191], [8.126, 4.469, 17.768], [6.477, 8.53, 23.56], [3.135, 9.645, 19.978], [4.725, 8.486, 21.604], [6.472, 0.841, 23.609], [3.325, 5.498, 18.076], [2.867, 0.548, 18.897], [4.779, 8.768, 15.039], [7.746, 4.95, 15.478], [10.291, 7.644, 18.616], [2.345, 4.065, 14.994], [7.859, 3.701, 11.864], [1.999, 2.7, 17.413], [6.692, 5.626, 18.497], [5.679, 0.929, 16.195], [8.074, 9.496, 17.599], [9.264, 6.698, 16.21], [4.366, 1.028, 18.211], [5.437, 7.582, 16.279], [1.232, 3.852, 16.263], [6.703, 4.439, 19.876], [1.23, 10.297, 16.272], [5.704, 2.291, 12.19], [6.217, 1.724, 14.684], [6.476, 0.21, 13.846], [2.823, 8.133, 14.209]]}, "structure_after_r2SCAN": {"cell_angstrom": [10.5, 10.5, 29.0], "elements": "O O O Si O O Si O O Si Si Si O O Si Si O Si O Si O Si Si Si O O Si O Si O O O Si Si O O Si O O Si O O Si O O O O O O O O O O Si O Si Si O O Si O O O O O O O O Si O O O O O O O Hf Hf Hf Hf Hf Hf O Hf O Hf O O O O Hf O Hf O O O Hf O O Hf O O O O O O Hf Hf O O O O Hf Hf O O O O O O O O O O Hf O O O O O Hf Hf Hf Hf O Hf O Hf O O O O O Hf Al O Ho O O O O Al O O O O Al Al O Al O Al O Ho", "tags": "10010000100000111011110111110010001010000100001011110011000110000111010121122221211111121222112222112211111121212121211121222121221122221212122111111111111111111111", "positions_angstrom": [[1.111, 10.44, 12.95], [1.394, 6.51, 7.642], [8.62, 4.161, 5.385], [0.393, 6.631, 11.295], [8.257, 10.079, 8.924], [5.277, 7.773, 5.857], [3.845, 8.242, 6.424], [9.301, 0.424, 6.823], [5.384, 8.266, 10.344], [4.896, 7.31, 9.135], [1.675, 0.043, 9.01], [8.517, 4.153, 8.513], [9.757, 8.275, 7.556], [2.667, 0.768, 7.973], [8.443, 10.146, 10.527], [7.072, 2.429, 11.209], [6.122, 5.276, 14.052], [6.628, 7.547, 6.71], [4.119, 6.15, 10.07], [2.52, 0.156, 12.104], [4.092, 2.165, 10.144], [6.123, 9.341, 14.064], [4.367, 3.67, 6.428], [6.533, 7.892, 11.426], [7.123, 8.638, 15.188], [9.605, 5.809, 11.921], [8.187, 5.251, 11.323], [0.68, 7.916, 12.286], [2.022, 5.938, 6.26], [6.277, 7.185, 8.277], [7.801, 8.793, 11.082], [3.202, 4.806, 6.293], [3.911, 0.792, 6.963], [8.727, 9.536, 7.474], [6.536, 2.714, 9.703], [3.847, 7.892, 8.028], [10.445, 9.399, 12.512], [3.892, 2.138, 6.005], [4.679, 3.568, 8.017], [0.535, 7.675, 8.363], [0.061, 2.708, 6.554], [6.992, 6.324, 11.471], [7.195, 4.681, 6.055], [7.486, 8.92, 6.643], [1.434, 8.998, 8.606], [0.747, 5.16, 5.543], [9.308, 9.22, 13.63], [3.81, 9.864, 6.182], [0.026, 7.126, 9.804], [7.882, 1.043, 11.149], [6.041, 8.277, 12.868], [3.115, 1.637, 12.455], [7.202, 4.192, 7.593], [10.064, 4.243, 6.204], [9.955, 9.969, 11.07], [3.355, 5.692, 11.483], [5.148, 2.332, 8.945], [7.341, 6.294, 5.994], [0.371, 0.977, 8.809], [4.16, 2.589, 11.708], [2.196, 0.105, 10.516], [2.702, 7.331, 5.67], [9.688, 4.899, 7.656], [8.979, 2.593, 8.629], [5.714, 4.137, 5.577], [1.741, 5.744, 11.219], [3.827, 4.164, 11.854], [8.376, 5.08, 9.761], [9.943, 1.676, 7.678], [3.583, 6.418, 12.936], [5.21, 1.019, 7.959], [3.439, 9.46, 12.566], [9.969, 1.052, 23.325], [2.603, 0.856, 15.455], [7.631, 2.76, 15.087], [1.22, 3.445, 21.309], [2.972, 4.863, 21.79], [1.22, 2.2, 22.897], [8.226, 7.445, 22.9], [9.226, 8.863, 15.581], [6.472, 4.864, 21.79], [8.256, 3.421, 19.21], [4.745, 2.926, 14.481], [1.226, 8.904, 19.159], [5.041, 6.486, 18.718], [3.816, 2.231, 16.153], [2.739, 7.588, 18.638], [8.231, 8.694, 21.318], [7.986, 6.952, 18.749], [1.221, 5.973, 21.51], [9.972, 10.109, 21.803], [1.223, 8.694, 21.317], [1.262, 3.432, 19.068], [1.602, 10.322, 17.76], [9.976, 8.741, 23.28], [2.971, 8.743, 23.273], [8.221, 2.198, 22.895], [2.969, 3.495, 23.265], [1.183, 5.371, 17.292], [9.751, 6.025, 17.748], [9.97, 3.494, 23.27], [4.72, 0.724, 21.506], [9.997, 9.917, 19.731], [6.451, 6.351, 16.552], [6.469, 9.73, 19.582], [5.265, 8.926, 17.461], [4.585, 8.352, 19.236], [4.264, 5.016, 14.605], [4.723, 5.977, 21.502], [10.032, 3.78, 15.719], [6.469, 3.494, 23.261], [2.756, 4.795, 19.485], [2.969, 10.111, 21.799], [8.381, 8.847, 19.139], [2.976, 6.3, 23.318], [9.936, 4.771, 19.576], [8.223, 0.721, 21.511], [9.962, 2.603, 18.266], [0.915, 8.843, 15.428], [2.245, 1.931, 19.626], [2.971, 1.054, 23.321], [3.876, 6.77, 15.821], [1.219, 0.722, 21.512], [4.718, 3.451, 21.307], [6.471, 10.112, 21.799], [7.505, 1.913, 18.013], [6.473, 6.301, 23.318], [9.999, 0.518, 15.897], [8.227, 3.445, 21.309], [8.224, 5.974, 21.506], [9.071, 2.194, 16.442], [6.236, 0.341, 17.635], [4.72, 2.2, 22.891], [4.724, 7.447, 22.897], [9.972, 6.299, 23.323], [9.973, 4.86, 21.795], [4.28, 4.302, 16.697], [1.223, 7.446, 22.901], [8.135, 4.656, 17.506], [6.474, 8.743, 23.27], [3.126, 9.848, 19.696], [4.722, 8.699, 21.314], [6.469, 1.054, 23.319], [3.323, 5.711, 17.809], [2.861, 0.75, 18.632], [4.747, 8.977, 14.885], [7.775, 5.101, 15.252], [10.279, 7.86, 18.307], [2.349, 4.314, 14.73], [7.889, 3.713, 11.822], [1.998, 2.916, 17.14], [6.687, 5.82, 18.238], [5.693, 1.113, 15.937], [8.094, 9.703, 17.343], [9.253, 6.832, 15.942], [4.37, 1.211, 17.964], [5.488, 7.773, 16.061], [1.232, 4.067, 15.984], [6.696, 4.637, 19.598], [1.221, 10.49, 16.004], [5.742, 2.336, 12.166], [6.215, 1.892, 14.409], [6.504, 0.326, 13.65], [2.831, 8.21, 14.14]]}, "notes_on_the_results": {"known_limit": "Where our DFT code holds a lanthanide's 4f shell in the core, it uses pslibrary's PAW files with an added f projector. That projector was set by agreement with VASP, so a repeat in VASP isn't wholly independent. "}, "run_times": ["melt and quench of 2 cells with the learned potential PET-MAD, 64 runs (164 atoms): 3,241 to 6,886 s each on 4 vCPUs (AMD EPYC, Intel Xeon).", "r²SCAN relaxation in our DFT code, 128 runs (164 atoms): 120 to 968 s each on 16 vCPUs (AMD EPYC, Intel Xeon).", "HSE06 single point in our DFT code, 4 runs (164 atoms): 566 to 756 s each on 16 vCPUs (AMD EPYC, Intel Xeon)."]}